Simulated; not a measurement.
{"formula": "Ag3Bi3TiS8", "space_group": "R-3m", "property": "Seebeck coefficient against doping and temperature", "of": {"carriers": "electrons"}, "method": {"name": "Boltzmann equation at a constant relaxation time, on HSE06's bands with spin–orbit coupling, as our own script fitted them to its levels and r²SCAN's", "program": "The DFT code and BoltzTraP2 26.3.1", "known_error": "In our tests on 16 doped crystals with gaps under 1 eV in r²SCAN, it missed 66 measured coefficients by 20 μV/K in the median, and nine in ten by under 70."}, "notes": ["BoltzTraP2 interpolated the bands from 293 k-points that symmetry leaves distinct, and misses further points near the edges by about 3 meV.", "Each mass is that of one parabolic band with as many electrons and the same conductivity or Seebeck coefficient. Those are of the electrons alone, and count the undoped crystal's own among them.", "The values without an axis are for grains of all orientations side by side.", "While one sign of carrier conducts, the coefficient depends on how the relaxation time changes with energy, and not on its length. The second set of values has scattering in proportion to the density of states, which in doped crystals missed measurements by more, nearly always falling short, and sometimes had the wrong sign.", "Doping only moves the Fermi level in the static crystal's bands, which is crude at 10²¹ per cm³. Phonon drag and polarons are left out, and whether the crystal can be so doped or so heated isn't calculated.", "The remaining notes are on the crystal's structure and ground state.", "r²SCAN puts Cu's and Ag's filled d levels too high, so such a compound's gap is typically 0.6 to 1.1 eV too narrow, and can close."], "caution": "Some of these results are doubtful; see the notes after them.", "values": {"net_doping_per_cm3": [1e+18, 1e+19, 1e+20, 1e+21], "seebeck_coefficient_microvolt_per_K": {"300 K": [-460, -273, -151, -96], "600 K": [-664, -470, -289, -149], "900 K": [94, -520, -360, -183]}, "seebeck_coefficient_with_scattering_by_density_of_states_microvolt_per_K": {"300 K": [-363, -172, -15, 11], "600 K": [-508, -313, -128, -12], "900 K": [321, -345, -213, -60]}, "seebeck_coefficient_by_axis_microvolt_per_K": {"a": {"300 K": [-450, -262, -136, -100], "600 K": [-654, -460, -282, -152], "900 K": [95, -516, -356, -182]}, "c": {"300 K": [-558, -374, -231, -82], "600 K": [-710, -514, -321, -141], "900 K": [91, -537, -374, -186]}}, "conductivity_over_relaxation_time_1e18_per_ohm_m_s": {"300 K": [0.045, 0.43, 3.0, 17], "600 K": [0.022, 0.21, 1.9, 14], "900 K": [0.045, 0.15, 1.4, 12]}, "conductivity_over_relaxation_time_by_axis_1e18_per_ohm_m_s": {"a": {"300 K": [0.062, 0.58, 3.8, 18], "600 K": [0.027, 0.26, 2.4, 16], "900 K": [0.054, 0.18, 1.7, 14]}, "c": {"300 K": [0.012, 0.13, 1.5, 13], "600 K": [0.011, 0.11, 1.1, 9.4], "900 K": [0.027, 0.089, 0.86, 7.5]}}, "undoped_seebeck_coefficient_microvolt_per_K": {"600 K": 552, "900 K": 423}, "undoped_seebeck_coefficient_with_scattering_by_density_of_states_microvolt_per_K": {"600 K": 620, "900 K": 472}, "undoped_seebeck_coefficient_by_axis_microvolt_per_K": {"a": {"600 K": 549, "900 K": 421}, "c": {"600 K": 569, "900 K": 431}}, "undoped_conductivity_over_relaxation_time_1e18_per_ohm_m_s": {"600 K": 0.0016, "900 K": 0.06}, "undoped_conductivity_over_relaxation_time_by_axis_1e18_per_ohm_m_s": {"a": {"600 K": 0.002, "900 K": 0.072}, "c": {"600 K": 0.0009, "900 K": 0.036}}, "undoped_carriers_of_each_sign_per_cm3": {"600 K": 1.4e+16, "900 K": 6.7e+17}, "fermi_level_above_the_conduction_band_bottom_eV": {"300 K": [-0.07, -0.01, 0.07, 0.18], "600 K": [-0.25, -0.13, 0.0, 0.14], "900 K": [-0.44, -0.28, -0.1, 0.1]}, "conductivity_mass_in_electron_masses": {"300 K": [0.62, 0.66, 0.93, 1.7], "600 K": [1.3, 1.3, 1.5, 2.0], "900 K": [2.0, 2.0, 2.0, 2.4]}, "seebeck_mass_in_electron_masses": {"300 K": [0.77, 0.82, 1.3, 3.4], "600 K": [1.9, 1.9, 2.2, 3.0], "900 K": [2.5, 2.5, 2.5, 2.8]}, "highest_power_factor_over_relaxation_time_1e10_W_per_m_K2_s": {"300 K": 15, "600 K": 31, "900 K": 39}, "doping_at_that_power_factor_per_cm3": {"300 K": 1e+21, "600 K": 1e+21, "900 K": 1e+21}, "seebeck_coefficient_at_that_power_factor_microvolt_per_K": {"300 K": -96, "600 K": -149, "900 K": -183}, "with_a_coefficient_of_at_least_100_microvolt_per_K": {"highest_power_factor_over_relaxation_time_1e10_W_per_m_K2_s": {"300 K": 15}, "doping_at_that_power_factor_per_cm3": {"300 K": 9e+20}, "seebeck_coefficient_at_that_power_factor_microvolt_per_K": {"300 K": -100}}, "gap_of_these_bands_eV": 0.89}, "structure": {"cell": {"a": 7.88, "c": 19.103}, "sites": [["Ag", "9d", 0.5, 0, 0.5], ["Bi", "9e", 0.5, 0, 0], ["Ti", "3a", 0, 0, 0], ["S", "6c", 0, 0, 0.2455], ["S", "18h", 0.1483, 0.8517, 0.0756]], "relaxed_in": "r²SCAN", "starting_structure": "a calculated one from the Alexandria database"}, "ground_state": {"method": "r²SCAN", "program": "dft", "energy_above_hull_meV_per_atom": 30, "magnetic_order": "none"}, "notes_on_the_results": {"notes": ["The bands are r²SCAN's, corrected by a fit to HSE06's own levels at 46 k-points. Near the edges the fit misses a point that is left out of it by about 16 meV, on average.", "The bands have a gap of 0.89 eV, against a gap of 0.54 eV in r²SCAN with spin–orbit coupling.", "Within 0.3 eV of their bottom, the conduction bands have minima at Γ (one valley), at the zone-boundary point k = (0.5, 0, 0.5) (3 valleys, 0.09 eV higher), at the zone-boundary point k = (0, 0.5, 1) (3 valleys, 0.16 eV higher), at the zone-boundary point k = (0.5, 0, 0.5) (3 valleys, 0.23 eV higher) and further off at other points. Here k is in the reciprocal axes of the conventional cell. Valleys with a barrier of under 15 meV between them count as one.", "The undoped crystal's own electrons and holes change the coefficient by 10 μV/K or more up to 10¹⁹ per cm³ at 900 K, and the second set's often at heavier doping and lower temperature too. Those values, of which some even have their sign reversed, hang on the gap, and on giving electrons and holes the same relaxation time.", "The undoped values hang on the gap, and the coefficient above all on the assumption that electrons and holes have the same relaxation time. At 600 K they hold only for a perfect crystal, since a real one's defects can outnumber so few carriers. At 300 K the gap is too wide for the sums to give them.", "The highest power factor is sought among the dopings of 10¹⁷ to 10²¹ per cm³ that give the coefficient the carriers' own sign, and leave the Fermi level within 0.5 eV of the gap. At 300, 600 and 900 K it is still rising at one of those limits. At 300 K its coefficient is under 100 μV/K in size, so the carriers' own conduction of heat would leave a poor thermoelectric."]}, "run_times": {"this_property": ["r²SCAN+SOC single point with band energies, 10 runs (15 atoms, 4×4×4 k-mesh): from 18 s (bands at 4 k-points) to 99 s (bands at 66 k-points) on 16 vCPUs, summing to 6.4 min.", "Gaussian-process model of a hybrid's correction to the bands, 4 runs: 1 to 2 s each on 4 vCPUs (AMD EPYC), summing to 7 s.", "HSE06+SOC single point with band energies, 4 runs (15 atoms, 16 k-points, light settings): from 2.6 min to 3.2 min (both of those: bands at 12 k-points) on 32 vCPUs (Intel Xeon), summing to 12 min.", "BoltzTraP2, band interpolation and Boltzmann transport (15 atoms, 12 bands, 293 irreducible k-points): 9 s on 4 vCPUs (AMD EPYC).", "BoltzTraP2, band interpolation and search for valleys (15 atoms, 12 bands, 293 irreducible k-points): 6 s on 4 vCPUs (AMD EPYC).", "Together these used 8.1 vCPU-hours."]}}